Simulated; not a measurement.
{"material": "TaPd₂ on N-terminated diamond(110)", "family": "contacts to diamond", "design": {"semiconductor": "diamond", "face": "(110)", "contact": "TaPd2", "termination": "N"}, "name": "TaPd₂ on N-terminated diamond(110)", "semiconductor": "diamond", "semiconductor_face": "(110)", "contact": "TaPd2", "contact_structure": "relaxed from COD 1523675", "contact_space_group": "Immm", "spin": "none, so any magnetic order is left out", "terminating_element": "N", "segregated_element": null, "method": "Periodic cells of alternating semiconductor and contact, each with two interfaces and its own orientation of the contact, which takes the strain. The learned potential PET-MAD chose each cell's endings and arrangement. Our DFT code then relaxed all but the semiconductor's middle in r²SCAN (PAW, 480 eV). A barrier joins r²SCAN's Fermi level to the bulk's HSE06 band edges through the electrostatic potential in that middle, with spin–orbit coupling in the valence edge. It and the interface energy are means of the cell's two interfaces. The interface energy is against the bulk semiconductor and the strained contact, whose strain energy is the learned potential's, at the chemical potentials given, which are in the middle of any range that is left free, and against the pure element for any added atoms. That with no reservoir has each cell at the potentials that favour it least, of those that the two crystals allow. A relaxation has settled once its forces are under 0.12 eV/Å and the next step promises under 0.03 eV, or once they are under 0.35 eV/Å and two steps have gained under 0.03 eV.", "check_against_measurements": {"summary": "This method failed its comparison with measurements on such contacts. Against published hole barriers of 38 contacts on bare or terminated diamond, it was 0.62 eV off (root mean square), and 0.31 eV too high on average. The difference between two contacts or terminations was 0.66 eV off, which ties with the 0.67 eV of predicting none. Compounds and interface energies are unchecked. That comparison came before terminated faces were made to keep their order, and a rerun of most of those cases was no better. The calculated gap is 5.30 eV, against a measured 5.47 (as quoted by Baumann and Nemanich, Journal of Applied Physics 83, 2072, 1998). So these values are this method's, and aren't known to be a real contact's.", "properties": {}}, "notes": ["every interface is clean and at 0 K; the search lets the outer 3 to 4 Å of each crystal mix, which for a reactive metal can take up most or all of the contact, as that may be only 11 Å thick", "the search is short and can miss the lowest arrangement, and the barriers have no image lowering or band bending", "the k-mesh is shifted to leave out the zone's centre, so states at a band's very edge aren't sampled; a negative barrier means that the Fermi level lies in the band, and its size is rough", "VASP supplied the band edges' small steps from the k-mesh to the true extrema, and the spin–orbit shift", "each face has one terminating atom for each of its outer atoms, and the search favoured arrangements that keep that layer on it under the contact"], "electron_barrier_eV": 2.72, "hole_barrier_eV": 2.58, "hse06_band_gap_eV": 5.3, "interface_energy_J_per_m2": 5.67, "interface_energy_with_no_reservoir_J_per_m2": 5.91, "values_are": "means over the cells", "cells_without_a_result": 0, "barrier_standard_error_eV": 0.1, "barrier_standard_error_is": "from the 0.17 eV by which such a contact's cells usually scatter", "chemical_potentials_against_the_elements_eV": {"C": 0.0, "Ta": -0.7, "Pd": -0.35}, "cells": [{"contact_face": "(011)", "contact_strains_percent": [6.2, -5.2], "area_angstrom2": 53.8, "formula": "C144N24Pd32Ta20", "electron_barrier_eV": 2.82, "hole_barrier_eV": 2.48, "interface_energy_J_per_m2": 5.24, "rough_electron_barriers_at_the_semiconductors_upper_and_lower_faces_from_the_field_in_its_middle_eV": [2.67, 2.97], "k_mesh": [6, 4, 1], "largest_force_eV_per_angstrom": 0.208, "relaxation_settled": true, "thickest_mixed_layer_angstrom": 0.0, "contact_atoms": 52, "contact_atoms_over_3.6_angstrom_from_the_semiconductors": 44, "structure_from_the_learned_potential": {"lattice_angstrom": [[-5.035, 0.0, 0.0], [-2.518, -10.682, 0.0], [-1.286, -0.159, 33.569]], "species": ["Pd", "Pd", "Pd", "Pd", "Pd", "Pd", "Pd", "Pd", "Ta", "Ta", "Ta", "Ta", "N", "N", "N", "N", "N", "N", "N", "N", "N", "N", "N", "N", "C", "C", "C", "C", "C", "C", "C", "C", "C", "C", "C", "C", "C", "C", "C", "C", "C", "C", "C", "C", "C", "C", "C", "C", "C", "C", "C", "C", "C", "C", "C", "C", "C", "C", "C", "C", "C", "C", "C", "C", "C", "C", "C", "C", "C", "C", "C", "C", "C", "C", "C", "C", "C", "C", "C", "C", "C", "C", "C", "C", "C", "C", "C", "C", "C", "C", "C", "C", "C", "C", "C", "C", "C", "C", "C", "C", "C", "C", "C", "C", "C", "C", "C", "C", "C", "C", "C", "C", "C", "C", "C", "C", "C", "C", "C", "C", "C", "C", "C", "C", "C", "C", "C", "C", "C", "C", "C", "C", "C", "C", "C", "C", "C", "C", "C", "C", "C", "C", "C", "C", "C", "C", "C", "C", "C", "C", "C", "C", "C", "C", "C", "C", "C", "C", "C", "C", "C", "C", "C", "C", "C", "C", "C", "C", "N", "N", "N", "N", "N", "N", "N", "N", "N", "N", "N", "N", "Ta", "Ta", "Ta", "Ta", "Pd", "Pd", "Pd", "Pd", "Pd", "Pd", "Pd", "Pd", "Ta", "Ta", "Ta", "Ta", "Pd", "Pd", "Pd", "Pd", "Pd", "Pd", "Pd", "Pd", "Ta", "Ta", "Ta", "Ta", "Pd", "Pd", "Pd", "Pd", "Pd", "Pd", "Pd", "Pd", "Ta", "Ta", "Ta", "Ta"], "cartesian_positions_angstrom": [[-3.886, -6.328, -12.11], [-4.678, -3.648, -12.076], [-3.536, -9.023, -12.026], [-5.268, -1.01, -11.967], [-2.194, -2.893, -11.038], [-6.051, -8.247, -10.984], [-6.273, -5.585, -10.92], [-2.699, -0.271, -10.861], [-3.504, -4.82, -9.851], [-2.458, -10.075, -9.686], [-3.919, -7.547, -9.636], [-5.092, -2.465, -9.477], [-4.929, -4.344, -8.618], [-5.15, -0.788, -8.412], [-3.638, -9.158, -8.41], [-3.362, -6.034, -8.162], [-5.274, -7.312, -8.132], [-6.251, -6.359, -8.102], [-2.782, -0.028, -8.1], [-1.485, -2.616, -8.072], [-6.121, -9.721, -8.075], [-2.581, -3.5, -8.04], [-2.45, -7.043, -8.049], [-3.671, -2.579, -8.028], [-4.994, -4.596, -7.111], [-3.768, -8.802, -7.002], [-5.095, -1.023, -6.994], [-6.257, -5.398, -6.933], [-3.707, -5.377, -6.912], [-1.371, -1.801, -6.894], [-5.073, -7.997, -6.887], [-6.296, -8.906, -6.87], [-2.576, -0.818, -6.859], [-2.51, -7.963, -6.861], [-2.499, -4.446, -6.86], [-3.764, -1.803, -6.86], [-5.03, -3.566, -5.745], [-0.02, -0.006, -5.738], [-3.777, -9.789, -5.732], [-1.284, -2.687, -5.656], [-5.025, -7.113, -5.648], [-3.755, -6.24, -5.649], [-3.774, -2.693, -5.64], [-5.05, -10.65, -5.649], [-6.318, -9.794, -5.648], [-6.277, -6.225, -5.639], [-2.5, -7.113, -5.618], [-2.509, -3.587, -5.622], [-5.032, -4.458, -4.431], [-5.051, -0.894, -4.432], [-3.771, -8.898, -4.426], [-1.264, -1.779, -4.404], [-5.028, -8.015, -4.405], [-3.789, -1.782, -4.404], [-3.775, -5.336, -4.404], [-2.526, -0.884, -4.407], [-2.518, -8.01, -4.386], [-6.305, -8.899, -4.4], [-6.283, -5.337, -4.395], [-2.514, -4.462, -4.386], [0.0, 0.0, -3.147], [-1.259, -2.67, -3.147], [-2.518, -7.121, -3.147], [-3.777, -9.792, -3.147], [-2.518, 0.0, -3.147], [-3.777, -2.67, -3.147], [-5.036, -7.121, -3.147], [-6.294, -9.792, -3.147], [-5.036, -3.561, -3.147], [-6.294, -6.231, -3.147], [-2.518, -3.561, -3.147], [-3.777, -6.231, -3.147], [-6.294, -8.902, -1.888], [-5.036, -0.89, -1.888], [-1.259, -5.341, -1.888], [-2.518, -8.011, -1.888], [-3.777, -8.902, -1.888], [-2.518, -0.89, -1.888], [-3.777, -5.341, -1.888], [-5.036, -8.011, -1.888], [-3.777, -1.78, -1.888], [-5.036, -4.451, -1.888], [-1.259, -1.78, -1.888], [-2.518, -4.451, -1.888], [-5.036, -7.121, -0.629], [-6.294, -9.792, -0.629], [-5.036, -3.561, -0.629], [-6.294, -6.231, -0.629], [-2.518, -7.121, -0.629], [-3.777, -9.792, -0.629], [-2.518, -3.561, -0.629], [-3.777, -6.231, -0.629], [-2.518, 0.0, -0.629], [-3.777, -2.67, -0.629], [0.0, 0.0, -0.629], [-1.259, -2.67, -0.629], [-3.777, -5.341, 0.629], [-5.036, -8.011, 0.629], [-3.777, -1.78, 0.629], [-5.036, -4.451, 0.629], [-6.294, -5.341, 0.629], [-2.518, -8.011, 0.629], [-1.259, -1.78, 0.629], [-2.518, -4.451, 0.629], [-3.777, -8.902, 0.629], [-2.518, -0.89, 0.629], [-6.294, -8.902, 0.629], [-5.036, -0.89, 0.629], [-2.518, -3.561, 1.888], [-3.777, -6.231, 1.888], [-2.518, 0.0, 1.888], [-3.777, -2.67, 1.888], [-5.036, -3.561, 1.888], [-6.294, -6.231, 1.888], [0.0, 0.0, 1.888], [-1.259, -2.67, 1.888], [-2.518, -7.121, 1.888], [-3.777, -9.792, 1.888], [-5.036, -7.121, 1.888], [-6.294, -9.792, 1.888], [-1.259, -1.78, 3.147], [-2.518, -4.451, 3.147], [-3.777, -8.902, 3.147], [-2.518, -0.89, 3.147], [-3.777, -1.78, 3.147], [-5.036, -4.451, 3.147], [-6.294, -8.902, 3.147], [-5.036, -0.89, 3.147], [-1.259, -5.341, 3.147], [-2.518, -8.011, 3.147], [-3.777, -5.341, 3.147], [-5.036, -8.011, 3.147], [-5.041, -3.546, 4.374], [-1.278, -2.682, 4.39], [-3.78, -2.671, 4.393], [-2.522, -10.676, 4.396], [-3.767, -6.238, 4.402], [-2.523, -3.562, 4.408], [-3.764, -9.784, 4.404], [-6.286, -6.238, 4.41], [-5.035, -10.678, 4.415], [-5.025, -7.135, 4.41], [-2.501, -7.119, 4.434], [-6.292, -9.792, 4.432], [-5.055, -4.445, 5.601], [-5.067, -0.902, 5.622], [-3.766, -5.316, 5.621], [-1.29, -1.797, 5.634], [-3.817, -1.772, 5.648], [-2.534, -0.905, 5.658], [-6.27, -5.335, 5.652], [-3.732, -8.903, 5.666], [-2.52, -4.44, 5.689], [-4.988, -8.031, 5.676], [-2.475, -8.011, 5.748], [-6.274, -8.904, 5.752], [-5.107, -3.584, 6.836], [-3.706, -6.142, 6.862], [-3.876, -2.67, 6.867], [-0.02, -0.077, 6.88], [-3.781, -9.79, 6.889], [-4.918, -7.148, 6.898], [-2.486, -0.026, 6.904], [-1.331, -2.654, 6.917], [-6.145, -6.208, 6.92], [-2.597, -3.49, 6.947], [-2.425, -6.977, 7.024], [-6.312, -9.911, 7.026], [-3.793, -5.195, 8.027], [-5.114, -1.055, 8.063], [-5.058, -4.486, 8.067], [-3.942, -8.976, 8.088], [-1.351, -1.725, 8.118], [-4.742, -7.953, 8.122], [-6.003, -5.453, 8.138], [-2.28, -0.719, 8.145], [-4.177, -2.053, 8.156], [-2.886, -4.134, 8.231], [-2.394, -7.237, 8.439], [-6.45, -9.585, 8.438], [-2.355, -5.657, 9.641], [-3.651, -0.547, 9.657], [-2.593, -8.678, 9.696], [-4.003, -3.289, 9.865], [-1.23, -2.531, 10.901], [-4.85, -7.8, 10.904], [-4.015, -10.536, 11.002], [-5.307, -5.174, 11.092], [-2.268, -7.081, 12.03], [-6.53, -9.75, 12.046], [-3.633, -1.76, 12.122], [-2.838, -4.418, 12.148], [-4.638, -6.387, 13.343], [-3.986, -9.014, 13.212], [-0.946, -1.022, 13.323], [-5.321, -3.676, 13.297], [-2.034, -5.608, 14.488], [-6.44, -8.268, 14.443], [-3.323, -0.247, 14.471], [-2.698, -2.923, 14.492], [-4.518, -4.873, 15.625], [-3.875, -7.559, 15.626], [-3.275, -10.208, 15.606], [-5.164, -2.201, 15.634], [-6.277, -6.801, 16.799], [-5.667, -9.464, 16.8], [-2.533, -1.438, 16.806], [-1.886, -4.116, 16.805], [-3.646, -6.03, 17.97], [-3.026, -8.713, 17.991], [-4.942, -0.679, 17.98], [-4.292, -3.357, 17.987], [-6.11, -5.304, 19.119], [-5.492, -7.991, 19.121], [-2.379, 0.027, 19.163], [-1.737, -2.625, 19.13], [-2.829, -7.217, 20.266], [-7.362, -9.918, 20.381], [-4.171, -1.852, 20.278], [-3.486, -4.555, 20.309]]}, "structure_relaxed_in_r2scan": {"lattice_angstrom": [[-5.035, 0.0, 0.0], [-2.518, -10.682, 0.0], [-1.341, -0.191, 33.544]], "species": ["Pd", "Pd", "Pd", "Pd", "Pd", "Pd", "Pd", "Pd", "Ta", "Ta", "Ta", "Ta", "N", "N", "N", "N", "N", "N", "N", "N", "N", "N", "N", "N", "C", "C", "C", "C", "C", "C", "C", "C", "C", "C", "C", "C", "C", "C", "C", "C", "C", "C", "C", "C", "C", "C", "C", "C", "C", "C", "C", "C", "C", "C", "C", "C", "C", "C", "C", "C", "C", "C", "C", "C", "C", "C", "C", "C", "C", "C", "C", "C", "C", "C", "C", "C", "C", "C", "C", "C", "C", "C", "C", "C", "C", "C", "C", "C", "C", "C", "C", "C", "C", "C", "C", "C", "C", "C", "C", "C", "C", "C", "C", "C", "C", "C", "C", "C", "C", "C", "C", "C", "C", "C", "C", "C", "C", "C", "C", "C", "C", "C", "C", "C", "C", "C", "C", "C", "C", "C", "C", "C", "C", "C", "C", "C", "C", "C", "C", "C", "C", "C", "C", "C", "C", "C", "C", "C", "C", "C", "C", "C", "C", "C", "C", "C", "C", "C", "C", "C", "C", "C", "C", "C", "C", "C", "C", "C", "N", "N", "N", "N", "N", "N", "N", "N", "N", "N", "N", "N", "Ta", "Ta", "Ta", "Ta", "Pd", "Pd", "Pd", "Pd", "Pd", "Pd", "Pd", "Pd", "Ta", "Ta", "Ta", "Ta", "Pd", "Pd", "Pd", "Pd", "Pd", "Pd", "Pd", "Pd", "Ta", "Ta", "Ta", "Ta", "Pd", "Pd", "Pd", "Pd", "Pd", "Pd", "Pd", "Pd", "Ta", "Ta", "Ta", "Ta"], "cartesian_positions_angstrom": [[-3.87, -6.298, -12.098], [-4.655, -3.624, -12.057], [-3.517, -8.973, -12.02], [-5.237, -0.972, -11.97], [-2.181, -2.864, -11.019], [-6.046, -8.212, -10.946], [-6.248, -5.533, -10.863], [-2.689, -0.22, -10.895], [-3.527, -4.796, -9.878], [-2.464, -10.062, -9.707], [-3.874, -7.583, -9.657], [-5.089, -2.446, -9.45], [-4.93, -4.325, -8.596], [-5.156, -0.77, -8.405], [-3.634, -9.156, -8.404], [-3.351, -6.022, -8.18], [-5.26, -7.306, -8.127], [-6.225, -6.362, -8.104], [-2.763, -0.032, -8.102], [-1.479, -2.61, -8.062], [-6.131, -9.735, -8.088], [-2.571, -3.494, -8.038], [-2.44, -7.042, -8.063], [-3.659, -2.581, -8.013], [-4.985, -4.585, -7.112], [-3.766, -8.805, -7.0], [-5.088, -1.015, -6.994], [-6.247, -5.4, -6.932], [-3.698, -5.368, -6.916], [-1.363, -1.794, -6.886], [-5.069, -8.003, -6.891], [-6.291, -8.913, -6.879], [-2.572, -0.817, -6.863], [-2.502, -7.963, -6.87], [-2.487, -4.445, -6.868], [-3.765, -1.796, -6.856], [-5.036, -3.558, -5.745], [-0.022, -0.003, -5.732], [-3.773, -9.783, -5.719], [-1.282, -2.678, -5.652], [-5.029, -7.116, -5.648], [-3.754, -6.243, -5.654], [-3.773, -2.691, -5.644], [-5.048, -10.646, -5.649], [-6.322, -9.792, -5.654], [-6.275, -6.221, -5.635], [-2.494, -7.113, -5.624], [-2.505, -3.58, -5.623], [-5.03, -4.449, -4.438], [-5.046, -0.895, -4.429], [-3.771, -8.899, -4.423], [-1.261, -1.782, -4.401], [-5.032, -8.016, -4.402], [-3.784, -1.784, -4.402], [-3.774, -5.339, -4.405], [-2.521, -0.883, -4.403], [-2.512, -8.014, -4.39], [-6.302, -8.907, -4.397], [-6.283, -5.334, -4.396], [-2.513, -4.458, -4.387], [0.0, 0.0, -3.147], [-1.259, -2.67, -3.147], [-2.518, -7.121, -3.147], [-3.777, -9.792, -3.147], [-2.518, 0.0, -3.147], [-3.777, -2.67, -3.147], [-5.036, -7.121, -3.147], [-6.294, -9.792, -3.147], [-5.036, -3.561, -3.147], [-6.294, -6.231, -3.147], [-2.518, -3.561, -3.147], [-3.777, -6.231, -3.147], [-6.294, -8.902, -1.888], [-5.036, -0.89, -1.888], [-1.259, -5.341, -1.888], [-2.518, -8.011, -1.888], [-3.777, -8.902, -1.888], [-2.518, -0.89, -1.888], [-3.777, -5.341, -1.888], [-5.036, -8.011, -1.888], [-3.777, -1.78, -1.888], [-5.036, -4.451, -1.888], [-1.259, -1.78, -1.888], [-2.518, -4.451, -1.888], [-5.036, -7.121, -0.629], [-6.294, -9.792, -0.629], [-5.036, -3.561, -0.629], [-6.294, -6.231, -0.629], [-2.518, -7.121, -0.629], [-3.777, -9.792, -0.629], [-2.518, -3.561, -0.629], [-3.777, -6.231, -0.629], [-2.518, 0.0, -0.629], [-3.777, -2.67, -0.629], [0.0, 0.0, -0.629], [-1.259, -2.67, -0.629], [-3.777, -5.341, 0.629], [-5.036, -8.011, 0.629], [-3.777, -1.78, 0.629], [-5.036, -4.451, 0.629], [-6.294, -5.341, 0.629], [-2.518, -8.011, 0.629], [-1.259, -1.78, 0.629], [-2.518, -4.451, 0.629], [-3.777, -8.902, 0.629], [-2.518, -0.89, 0.629], [-6.294, -8.902, 0.629], [-5.036, -0.89, 0.629], [-2.518, -3.561, 1.888], [-3.777, -6.231, 1.888], [-2.518, 0.0, 1.888], [-3.777, -2.67, 1.888], [-5.036, -3.561, 1.888], [-6.294, -6.231, 1.888], [0.0, 0.0, 1.888], [-1.259, -2.67, 1.888], [-2.518, -7.121, 1.888], [-3.777, -9.792, 1.888], [-5.036, -7.121, 1.888], [-6.294, -9.792, 1.888], [-1.259, -1.78, 3.147], [-2.518, -4.451, 3.147], [-3.777, -8.902, 3.147], [-2.518, -0.89, 3.147], [-3.777, -1.78, 3.147], [-5.036, -4.451, 3.147], [-6.294, -8.902, 3.147], [-5.036, -0.89, 3.147], [-1.259, -5.341, 3.147], [-2.518, -8.011, 3.147], [-3.777, -5.341, 3.147], [-5.036, -8.011, 3.147], [-5.048, -3.552, 4.38], [-1.274, -2.672, 4.388], [-3.788, -2.669, 4.396], [-2.526, -10.677, 4.398], [-3.766, -6.231, 4.403], [-2.523, -3.555, 4.402], [-3.767, -9.784, 4.408], [-6.289, -6.235, 4.407], [-5.042, -10.673, 4.41], [-5.027, -7.128, 4.409], [-2.502, -7.12, 4.431], [-6.299, -9.786, 4.441], [-5.06, -4.445, 5.61], [-5.076, -0.905, 5.629], [-3.77, -5.31, 5.625], [-1.298, -1.799, 5.635], [-3.823, -1.771, 5.648], [-2.539, -0.904, 5.648], [-6.274, -5.339, 5.652], [-3.738, -8.897, 5.674], [-2.519, -4.436, 5.672], [-4.993, -8.023, 5.679], [-2.481, -8.002, 5.749], [-6.28, -8.899, 5.76], [-5.114, -3.593, 6.853], [-3.719, -6.152, 6.86], [-3.886, -2.682, 6.871], [-0.029, -0.084, 6.897], [-3.786, -9.794, 6.899], [-4.934, -7.145, 6.909], [-2.488, -0.038, 6.907], [-1.339, -2.664, 6.912], [-6.166, -6.213, 6.912], [-2.608, -3.504, 6.942], [-2.434, -6.981, 7.019], [-6.311, -9.924, 7.036], [-3.793, -5.218, 8.03], [-5.114, -1.062, 8.085], [-5.071, -4.508, 8.074], [-3.946, -8.973, 8.105], [-1.368, -1.742, 8.108], [-4.794, -7.961, 8.128], [-6.003, -5.482, 8.143], [-2.298, -0.755, 8.129], [-4.178, -2.077, 8.174], [-2.877, -4.165, 8.226], [-2.388, -7.255, 8.423], [-6.445, -9.607, 8.444], [-2.397, -5.721, 9.641], [-3.669, -0.516, 9.688], [-2.603, -8.699, 9.696], [-3.957, -3.299, 9.87], [-1.255, -2.534, 10.83], [-4.827, -7.788, 10.929], [-4.03, -10.528, 10.981], [-5.328, -5.148, 11.051], [-2.269, -7.077, 12.024], [-6.538, -9.758, 12.024], [-3.626, -1.764, 12.114], [-2.842, -4.416, 12.113], [-4.622, -6.356, 13.342], [-3.974, -9.001, 13.207], [-0.936, -1.005, 13.326], [-5.313, -3.665, 13.256], [-2.034, -5.604, 14.461], [-6.433, -8.258, 14.426], [-3.333, -0.24, 14.458], [-2.696, -2.919, 14.466], [-4.518, -4.868, 15.612], [-3.881, -7.551, 15.614], [-3.29, -10.204, 15.597], [-5.17, -2.197, 15.607], [-6.287, -6.787, 16.783], [-5.68, -9.456, 16.781], [-2.535, -1.437, 16.787], [-1.895, -4.113, 16.785], [-3.653, -6.024, 17.967], [-3.024, -8.706, 17.967], [-4.944, -0.68, 17.958], [-4.301, -3.353, 17.964], [-6.132, -5.299, 19.114], [-5.495, -7.987, 19.094], [-2.398, 0.026, 19.146], [-1.749, -2.62, 19.112], [-2.844, -7.214, 20.237], [-7.41, -9.91, 20.36], [-4.195, -1.858, 20.244], [-3.518, -4.554, 20.322]]}}, {"contact_face": "(103)", "contact_strains_percent": [0.1, -3.3], "area_angstrom2": 44.8, "formula": "C160N20Pd28Ta14", "electron_barrier_eV": 2.64, "hole_barrier_eV": 2.66, "interface_energy_J_per_m2": 5.97, "rough_electron_barriers_at_the_semiconductors_upper_and_lower_faces_from_the_field_in_its_middle_eV": [2.46, 2.82], "k_mesh": [4, 4, 1], "largest_force_eV_per_angstrom": 0.163, "relaxation_settled": true, "thickest_mixed_layer_angstrom": 0.0, "contact_atoms": 42, "contact_atoms_over_3.6_angstrom_from_the_semiconductors": 31, "structure_from_the_learned_potential": {"lattice_angstrom": [[-5.035, 3.561, 0.0], [-2.518, -7.121, 0.0], [0.648, -2.247, 37.776]], "species": ["Pd", "Pd", "Pd", "Ta", "Ta", "Pd", "Pd", "Pd", "Pd", "Pd", "Ta", "Ta", "N", "N", "N", "N", "N", "N", "N", "N", "N", "N", "C", "C", "C", "C", "C", "C", "C", "C", "C", "C", "C", "C", "C", "C", "C", "C", "C", "C", "C", "C", "C", "C", "C", "C", "C", "C", "C", "C", "C", "C", "C", "C", "C", "C", "C", "C", "C", "C", "C", "C", "C", "C", "C", "C", "C", "C", "C", "C", "C", "C", "C", "C", "C", "C", "C", "C", "C", "C", "C", "C", "C", "C", "C", "C", "C", "C", "C", "C", "C", "C", "C", "C", "C", "C", "C", "C", "C", "C", "C", "C", "C", "C", "C", "C", "C", "C", "C", "C", "C", "C", "C", "C", "C", "C", "C", "C", "C", "C", "C", "C", "C", "C", "C", "C", "C", "C", "C", "C", "C", "C", "C", "C", "C", "C", "C", "C", "C", "C", "C", "C", "C", "C", "C", "C", "C", "C", "C", "C", "C", "C", "C", "C", "C", "C", "C", "C", "C", "C", "C", "C", "C", "C", "C", "C", "C", "C", "C", "C", "C", "C", "C", "C", "C", "C", "C", "C", "C", "C", "C", "C", "N", "N", "N", "N", "N", "N", "N", "N", "N", "N", "Ta", "Ta", "Pd", "Pd", "Pd", "Pd", "Pd", "Pd", "Ta", "Ta", "Pd", "Pd", "Pd", "Pd", "Ta", "Ta", "Pd", "Pd", "Pd", "Pd", "Ta", "Ta", "Pd", "Pd", "Pd", "Pd", "Ta", "Ta", "Pd", "Pd"], "cartesian_positions_angstrom": [[-2.759, -3.293, -14.86], [-1.528, 0.279, -14.812], [-4.062, -0.904, -14.849], [-5.297, 1.429, -14.801], [-6.553, -2.087, -14.781], [-5.333, -4.439, -14.67], [-4.818, 3.063, -12.848], [-2.332, -1.575, -12.822], [-3.208, -4.986, -12.827], [-5.628, -0.373, -12.803], [-3.042, 0.948, -12.269], [-4.933, -2.938, -12.2], [-5.028, -4.547, -11.115], [-2.133, -0.094, -10.69], [-3.624, -2.52, -10.675], [-4.206, 0.974, -10.66], [-6.348, -2.554, -10.644], [-5.225, 0.074, -10.593], [-7.402, -3.518, -10.575], [-3.577, -6.361, -10.557], [-2.554, -3.462, -10.557], [-1.364, -2.663, -10.529], [-5.048, -4.679, -9.639], [-3.742, -1.704, -9.502], [-6.321, -1.738, -9.466], [-2.458, -0.844, -9.447], [-3.856, 1.705, -9.438], [-5.067, -0.874, -9.447], [-3.739, -5.409, -9.423], [-2.559, -4.412, -9.402], [-4.996, 2.676, -9.38], [-1.263, -1.762, -9.372], [-5.04, -3.552, -8.305], [-3.784, -2.65, -8.225], [-6.296, -2.665, -8.219], [-2.506, 0.008, -8.179], [-3.788, 0.862, -8.177], [-2.532, -3.545, -8.16], [-5.05, -0.012, -8.162], [-3.766, -6.234, -8.151], [-7.547, -3.558, -8.154], [-1.26, -2.655, -8.143], [-5.038, -4.449, -6.98], [-3.789, -1.781, -6.934], [-2.521, -0.894, -6.921], [-3.777, 1.774, -6.931], [-6.295, -1.787, -6.933], [-3.779, -5.336, -6.919], [-5.044, -0.892, -6.912], [-2.525, -4.445, -6.909], [-5.023, 2.672, -6.908], [-1.255, -1.774, -6.9], [-5.045, -3.558, -5.688], [-3.78, -2.672, -5.672], [-6.299, -2.663, -5.671], [-2.522, -0.001, -5.66], [-3.774, 0.895, -5.664], [-1.261, 0.892, -5.66], [-2.518, -3.562, -5.655], [-7.55, -3.562, -5.656], [-5.039, 0.004, -5.655], [-1.262, -2.663, -5.652], [-5.033, -4.455, -4.416], [-3.776, -5.344, -4.403], [-6.292, -1.781, -4.407], [-3.778, 1.781, -4.405], [-2.518, -0.892, -4.403], [-3.778, -1.781, -4.405], [-2.518, -4.452, -4.402], [-5.035, -0.89, -4.402], [-1.26, -1.781, -4.399], [-5.038, 2.672, -4.4], [-2.518, 0.0, -3.147], [-3.777, -2.67, -3.147], [-5.036, -3.561, -3.147], [-3.777, 0.89, -3.147], [0.0, 0.0, -3.147], [-1.259, -2.67, -3.147], [-2.518, -3.561, -3.147], [-1.259, 0.89, -3.147], [-5.036, 0.0, -3.147], [-6.294, -2.67, -3.147], [-3.777, -5.341, -1.888], [-2.518, -0.89, -1.888], [-3.777, -1.78, -1.888], [-5.036, -4.451, -1.888], [-6.294, -1.78, -1.888], [-5.036, 2.67, -1.888], [-1.259, -1.78, -1.888], [-2.518, -4.451, -1.888], [-3.777, 1.78, -1.888], [-5.036, -0.89, -1.888], [-2.518, -3.561, -0.629], [-1.259, 0.89, -0.629], [-2.518, 0.0, -0.629], [-3.777, -2.67, -0.629], [-5.036, 0.0, -0.629], [-6.294, -2.67, -0.629], [0.0, 0.0, -0.629], [-1.259, -2.67, -0.629], [-5.036, -3.561, -0.629], [-3.777, 0.89, -0.629], [-1.259, -1.78, 0.629], [-2.518, -4.451, 0.629], [-3.777, -5.341, 0.629], [-2.518, -0.89, 0.629], [-3.777, 1.78, 0.629], [-5.036, -0.89, 0.629], [-6.294, -1.78, 0.629], [-5.036, 2.67, 0.629], [-3.777, -1.78, 0.629], [-5.036, -4.451, 0.629], [0.0, 0.0, 1.888], [-1.259, -2.67, 1.888], [-2.518, -3.561, 1.888], [-1.259, 0.89, 1.888], [-5.036, -3.561, 1.888], [-3.777, 0.89, 1.888], [-5.036, 0.0, 1.888], [-6.294, -2.67, 1.888], [-2.518, 0.0, 1.888], [-3.777, -2.67, 1.888], [-6.294, -1.78, 3.147], [-5.036, 2.67, 3.147], [-1.259, -1.78, 3.147], [-2.518, -4.451, 3.147], [-3.777, -1.78, 3.147], [-5.036, -4.451, 3.147], [-3.777, 1.78, 3.147], [-5.036, -0.89, 3.147], [-3.777, -5.341, 3.147], [-2.518, -0.89, 3.147], [-5.036, 0.005, 4.397], [-1.263, -2.671, 4.4], [-7.55, -3.558, 4.394], [-1.256, 0.892, 4.408], [-6.286, -2.675, 4.393], [-3.774, -2.671, 4.407], [-3.775, 0.89, 4.404], [-2.519, -3.562, 4.404], [-5.027, -3.563, 4.409], [-2.516, 0.003, 4.407], [-5.035, -0.889, 5.649], [-5.032, 2.673, 5.648], [-1.254, -1.782, 5.656], [-6.284, -1.795, 5.653], [-3.771, 1.78, 5.66], [-3.775, -5.338, 5.664], [-2.51, -4.456, 5.661], [-3.777, -1.78, 5.672], [-5.032, -4.456, 5.662], [-2.513, -0.892, 5.669], [-5.04, 3.553, 6.905], [-6.299, -2.672, 6.906], [-5.041, -0.011, 6.911], [-3.781, 0.874, 6.915], [-1.264, -2.664, 6.913], [-2.519, -3.554, 6.924], [-3.777, -6.224, 6.925], [-5.042, -3.57, 6.925], [-2.515, -0.006, 6.94], [-3.781, -2.673, 6.939], [-6.301, -1.768, 8.143], [-5.03, 2.66, 8.157], [-2.528, -4.428, 8.181], [-3.775, 1.751, 8.17], [-5.034, -0.881, 8.178], [-1.26, -1.788, 8.176], [-3.769, -5.322, 8.193], [-5.054, -4.472, 8.198], [-2.512, -0.882, 8.237], [-3.784, -1.786, 8.232], [-5.027, 3.554, 9.378], [-6.309, -2.655, 9.363], [-5.034, -0.009, 9.44], [-1.267, -2.655, 9.443], [-2.522, -3.545, 9.481], [-5.118, -3.591, 9.453], [-3.703, -6.188, 9.455], [-3.778, 0.885, 9.475], [-2.451, 0.062, 9.531], [-3.851, -2.725, 9.535], [-6.282, -1.765, 10.54], [-5.065, 2.652, 10.553], [-5.1, -0.976, 10.58], [-1.219, -1.687, 10.585], [-2.403, -4.526, 10.616], [-3.891, 1.861, 10.628], [-5.398, -4.303, 10.714], [-2.207, -0.694, 10.735], [-3.405, -5.487, 10.722], [-4.114, -1.986, 10.767], [-4.381, -4.841, 12.434], [-3.164, -1.268, 12.461], [-1.858, -3.563, 12.784], [-4.216, 1.061, 12.799], [-0.544, -0.059, 12.866], [-5.594, -2.484, 12.886], [-3.633, -3.1, 14.723], [-2.327, 0.498, 14.749], [-1.119, -1.892, 14.776], [-2.362, -5.44, 14.793], [-4.873, -0.678, 14.782], [-6.149, -4.268, 14.833], [-0.409, -0.134, 16.824], [-1.659, -3.69, 16.818], [-5.428, -2.506, 16.832], [-4.168, 1.05, 16.825], [-4.176, -4.871, 16.838], [-2.929, -1.318, 16.81], [-6.028, -4.312, 18.874], [-4.757, -0.738, 18.873], [-3.512, -3.113, 18.878], [-2.253, 0.443, 18.875], [-2.256, -5.487, 18.886], [-1.0, -1.919, 18.881], [-4.109, -4.934, 20.923], [-2.825, -1.332, 20.937], [-1.599, -3.715, 20.908], [-0.336, -0.168, 20.946], [-5.352, -2.536, 20.915], [-4.102, 1.023, 20.954]]}, "structure_relaxed_in_r2scan": {"lattice_angstrom": [[-5.035, 3.561, 0.0], [-2.518, -7.121, 0.0], [0.615, -2.201, 37.869]], "species": ["Pd", "Pd", "Pd", "Ta", "Ta", "Pd", "Pd", "Pd", "Pd", "Pd", "Ta", "Ta", "N", "N", "N", "N", "N", "N", "N", "N", "N", "N", "C", "C", "C", "C", "C", "C", "C", "C", "C", "C", "C", "C", "C", "C", "C", "C", "C", "C", "C", "C", "C", "C", "C", "C", "C", "C", "C", "C", "C", "C", "C", "C", "C", "C", "C", "C", "C", "C", "C", "C", "C", "C", "C", "C", "C", "C", "C", "C", "C", "C", "C", "C", "C", "C", "C", "C", "C", "C", "C", "C", "C", "C", "C", "C", "C", "C", "C", "C", "C", "C", "C", "C", "C", "C", "C", "C", "C", "C", "C", "C", "C", "C", "C", "C", "C", "C", "C", "C", "C", "C", "C", "C", "C", "C", "C", "C", "C", "C", "C", "C", "C", "C", "C", "C", "C", "C", "C", "C", "C", "C", "C", "C", "C", "C", "C", "C", "C", "C", "C", "C", "C", "C", "C", "C", "C", "C", "C", "C", "C", "C", "C", "C", "C", "C", "C", "C", "C", "C", "C", "C", "C", "C", "C", "C", "C", "C", "C", "C", "C", "C", "C", "C", "C", "C", "C", "C", "C", "C", "C", "C", "N", "N", "N", "N", "N", "N", "N", "N", "N", "N", "Ta", "Ta", "Pd", "Pd", "Pd", "Pd", "Pd", "Pd", "Ta", "Ta", "Pd", "Pd", "Pd", "Pd", "Ta", "Ta", "Pd", "Pd", "Pd", "Pd", "Ta", "Ta", "Pd", "Pd", "Pd", "Pd", "Ta", "Ta", "Pd", "Pd"], "cartesian_positions_angstrom": [[-2.76, -3.296, -14.911], [-1.532, 0.29, -14.85], [-4.06, -0.899, -14.864], [-5.272, 1.422, -14.858], [-6.507, -2.063, -14.771], [-5.329, -4.431, -14.677], [-4.835, 3.018, -12.887], [-2.423, -1.561, -12.846], [-3.205, -4.967, -12.832], [-5.664, -0.263, -12.857], [-3.02, 0.982, -12.301], [-4.947, -2.894, -12.241], [-5.036, -4.528, -11.132], [-2.119, -0.102, -10.717], [-3.609, -2.531, -10.687], [-4.199, 0.954, -10.669], [-6.357, -2.551, -10.645], [-5.218, 0.057, -10.593], [-7.401, -3.51, -10.576], [-3.572, -6.359, -10.588], [-2.54, -3.47, -10.562], [-1.355, -2.677, -10.538], [-5.05, -4.679, -9.67], [-3.739, -1.71, -9.511], [-6.318, -1.752, -9.46], [-2.456, -0.837, -9.461], [-3.851, 1.695, -9.452], [-5.066, -0.872, -9.44], [-3.739, -5.415, -9.438], [-2.554, -4.409, -9.406], [-4.989, 2.682, -9.388], [-1.259, -1.777, -9.379], [-5.038, -3.562, -8.3], [-3.786, -2.648, -8.223], [-6.292, -2.669, -8.206], [-2.506, 0.009, -8.182], [-3.787, 0.864, -8.179], [-2.538, -3.548, -8.157], [-5.043, -0.017, -8.155], [-3.763, -6.236, -8.155], [-7.542, -3.564, -8.149], [-1.259, -2.668, -8.14], [-5.034, -4.451, -6.976], [-3.786, -1.782, -6.933], [-2.518, -0.893, -6.926], [-3.773, 1.776, -6.934], [-6.29, -1.787, -6.928], [-3.775, -5.336, -6.923], [-5.04, -0.898, -6.911], [-2.522, -4.448, -6.912], [-5.028, 2.666, -6.905], [-1.258, -1.781, -6.899], [-5.038, -3.559, -5.69], [-3.779, -2.674, -5.673], [-6.296, -2.671, -5.668], [-2.521, 0.001, -5.667], [-3.776, 0.892, -5.666], [-1.261, 0.891, -5.664], [-2.52, -3.564, -5.658], [-7.552, -3.563, -5.658], [-5.036, 0.001, -5.66], [-1.262, -2.671, -5.65], [-5.038, -4.451, -4.416], [-3.78, -5.342, -4.406], [-6.295, -1.78, -4.406], [-3.777, 1.78, -4.408], [-2.521, -0.889, -4.407], [-3.779, -1.782, -4.409], [-2.521, -4.451, -4.403], [-5.036, -0.889, -4.405], [-1.262, -1.78, -4.399], [-5.037, 2.671, -4.401], [-2.518, 0.0, -3.147], [-3.777, -2.67, -3.147], [-5.036, -3.561, -3.147], [-3.777, 0.89, -3.147], [0.0, 0.0, -3.147], [-1.259, -2.67, -3.147], [-2.518, -3.561, -3.147], [-1.259, 0.89, -3.147], [-5.036, 0.0, -3.147], [-6.294, -2.67, -3.147], [-3.777, -5.341, -1.888], [-2.518, -0.89, -1.888], [-3.777, -1.78, -1.888], [-5.036, -4.451, -1.888], [-6.294, -1.78, -1.888], [-5.036, 2.67, -1.888], [-1.259, -1.78, -1.888], [-2.518, -4.451, -1.888], [-3.777, 1.78, -1.888], [-5.036, -0.89, -1.888], [-2.518, -3.561, -0.629], [-1.259, 0.89, -0.629], [-2.518, 0.0, -0.629], [-3.777, -2.67, -0.629], [-5.036, 0.0, -0.629], [-6.294, -2.67, -0.629], [0.0, 0.0, -0.629], [-1.259, -2.67, -0.629], [-5.036, -3.561, -0.629], [-3.777, 0.89, -0.629], [-1.259, -1.78, 0.629], [-2.518, -4.451, 0.629], [-3.777, -5.341, 0.629], [-2.518, -0.89, 0.629], [-3.777, 1.78, 0.629], [-5.036, -0.89, 0.629], [-6.294, -1.78, 0.629], [-5.036, 2.67, 0.629], [-3.777, -1.78, 0.629], [-5.036, -4.451, 0.629], [0.0, 0.0, 1.888], [-1.259, -2.67, 1.888], [-2.518, -3.561, 1.888], [-1.259, 0.89, 1.888], [-5.036, -3.561, 1.888], [-3.777, 0.89, 1.888], [-5.036, 0.0, 1.888], [-6.294, -2.67, 1.888], [-2.518, 0.0, 1.888], [-3.777, -2.67, 1.888], [-6.294, -1.78, 3.147], [-5.036, 2.67, 3.147], [-1.259, -1.78, 3.147], [-2.518, -4.451, 3.147], [-3.777, -1.78, 3.147], [-5.036, -4.451, 3.147], [-3.777, 1.78, 3.147], [-5.036, -0.89, 3.147], [-3.777, -5.341, 3.147], [-2.518, -0.89, 3.147], [-5.036, -0.0, 4.403], [-1.262, -2.672, 4.403], [-7.553, -3.561, 4.401], [-1.26, 0.89, 4.408], [-6.294, -2.67, 4.401], [-3.779, -2.668, 4.411], [-3.776, 0.889, 4.405], [-2.522, -3.562, 4.407], [-5.035, -3.562, 4.408], [-2.518, -0.001, 4.41], [-5.035, -0.888, 5.663], [-5.034, 2.668, 5.654], [-1.258, -1.782, 5.661], [-6.294, -1.78, 5.654], [-3.773, 1.777, 5.664], [-3.775, -5.341, 5.67], [-2.518, -4.449, 5.665], [-3.776, -1.776, 5.675], [-5.034, -4.451, 5.67], [-2.514, -0.892, 5.674], [-5.035, 3.554, 6.906], [-6.301, -2.664, 6.907], [-5.038, -0.001, 6.918], [-3.777, 0.877, 6.919], [-1.265, -2.666, 6.919], [-2.523, -3.549, 6.92], [-3.775, -6.232, 6.934], [-5.041, -3.557, 6.93], [-2.519, -0.004, 6.941], [-3.78, -2.664, 6.943], [-6.308, -1.763, 8.15], [-5.03, 2.656, 8.152], [-2.528, -4.419, 8.173], [-3.774, 1.751, 8.172], [-5.035, -0.885, 8.173], [-1.263, -1.787, 8.179], [-3.766, -5.321, 8.196], [-5.05, -4.469, 8.189], [-2.514, -0.881, 8.228], [-3.782, -1.786, 8.231], [-5.029, 3.546, 9.378], [-6.307, -2.656, 9.373], [-5.02, -0.02, 9.448], [-1.269, -2.654, 9.454], [-2.532, -3.556, 9.478], [-5.11, -3.601, 9.456], [-3.708, -6.192, 9.463], [-3.762, 0.888, 9.48], [-2.447, 0.049, 9.529], [-3.849, -2.721, 9.532], [-6.279, -1.756, 10.551], [-5.059, 2.649, 10.565], [-5.091, -0.984, 10.593], [-1.217, -1.694, 10.602], [-2.418, -4.526, 10.619], [-3.874, 1.86, 10.628], [-5.402, -4.298, 10.716], [-2.196, -0.701, 10.733], [-3.413, -5.488, 10.731], [-4.111, -1.987, 10.761], [-4.338, -4.791, 12.487], [-3.191, -1.258, 12.49], [-1.797, -3.51, 12.872], [-4.122, 1.112, 12.84], [-0.535, -0.036, 12.901], [-5.548, -2.476, 12.917], [-3.604, -3.067, 14.774], [-2.308, 0.539, 14.802], [-1.113, -1.829, 14.826], [-2.358, -5.414, 14.842], [-4.859, -0.652, 14.832], [-6.131, -4.229, 14.899], [-0.403, -0.1, 16.881], [-1.644, -3.651, 16.868], [-5.426, -2.47, 16.905], [-4.172, 1.085, 16.902], [-4.177, -4.837, 16.899], [-2.936, -1.287, 16.865], [-6.022, -4.267, 18.928], [-4.764, -0.696, 18.925], [-3.506, -3.07, 18.951], [-2.263, 0.484, 18.928], [-2.265, -5.446, 18.951], [-0.999, -1.878, 18.956], [-4.101, -4.883, 20.994], [-2.816, -1.269, 21.009], [-1.6, -3.664, 20.972], [-0.32, -0.125, 20.997], [-5.361, -2.489, 20.968], [-4.107, 1.08, 21.028]]}}, {"contact_face": "(101)", "contact_strains_percent": [4.5, 0.4], "area_angstrom2": 53.8, "formula": "C180N24Pd30Ta18", "electron_barrier_eV": 2.7, "hole_barrier_eV": 2.59, "interface_energy_J_per_m2": 5.79, "rough_electron_barriers_at_the_semiconductors_upper_and_lower_faces_from_the_field_in_its_middle_eV": [2.76, 2.65], "k_mesh": [6, 4, 1], "largest_force_eV_per_angstrom": 0.307, "relaxation_settled": true, "thickest_mixed_layer_angstrom": 0.0, "contact_atoms": 48, "contact_atoms_over_3.6_angstrom_from_the_semiconductors": 41, "structure_from_the_learned_potential": {"lattice_angstrom": [[5.035, 0.0, 0.0], [0.0, 10.682, 0.0], [1.342, -1.043, 36.522]], "species": ["Ta", "Ta", "Ta", "Pd", "Pd", "Pd", "Pd", "Pd", "Pd", "Ta", "Ta", "Ta", "N", "N", "N", "N", "N", "N", "N", "N", "N", "N", "N", "N", "C", "C", "C", "C", "C", "C", "C", "C", "C", "C", "C", "C", "C", "C", "C", "C", "C", "C", "C", "C", "C", "C", "C", "C", "C", "C", "C", "C", "C", "C", "C", "C", "C", "C", "C", "C", "C", "C", "C", "C", "C", "C", "C", "C", "C", "C", "C", "C", "C", "C", "C", "C", "C", "C", "C", "C", "C", "C", "C", "C", "C", "C", "C", "C", "C", "C", "C", "C", "C", "C", "C", "C", "C", "C", "C", "C", "C", "C", "C", "C", "C", "C", "C", "C", "C", "C", "C", "C", "C", "C", "C", "C", "C", "C", "C", "C", "C", "C", "C", "C", "C", "C", "C", "C", "C", "C", "C", "C", "C", "C", "C", "C", "C", "C", "C", "C", "C", "C", "C", "C", "C", "C", "C", "C", "C", "C", "C", "C", "C", "C", "C", "C", "C", "C", "C", "C", "C", "C", "C", "C", "C", "C", "C", "C", "C", "C", "C", "C", "C", "C", "C", "C", "C", "C", "C", "C", "C", "C", "C", "C", "C", "C", "C", "C", "C", "C", "C", "C", "C", "C", "C", "C", "C", "C", "C", "C", "C", "C", "C", "C", "N", "N", "N", "N", "N", "N", "N", "N", "N", "N", "N", "N", "Ta", "Ta", "Ta", "Pd", "Pd", "Pd", "Pd", "Pd", "Pd", "Ta", "Ta", "Ta", "Pd", "Pd", "Pd", "Pd", "Pd", "Pd", "Ta", "Ta", "Ta", "Pd", "Pd", "Pd", "Pd", "Pd", "Pd", "Ta", "Ta", "Ta", "Pd", "Pd", "Pd", "Pd", "Pd", "Pd"], "cartesian_positions_angstrom": [[1.342, 6.849, -13.669], [2.99, 10.399, -13.678], [4.576, 3.278, -13.575], [0.511, 9.347, -12.815], [1.948, 2.187, -12.72], [3.769, 5.862, -12.679], [4.339, 1.101, -11.875], [3.089, 8.447, -11.832], [1.14, 4.697, -11.814], [1.728, 0.131, -10.977], [0.651, 7.276, -10.987], [3.586, 3.865, -10.95], [1.753, 5.103, -9.566], [1.932, 6.434, -9.506], [0.487, 10.013, -9.464], [4.773, 2.885, -9.462], [1.602, 1.556, -9.431], [0.739, 8.689, -9.445], [3.332, 8.79, -9.43], [4.605, 6.367, -9.395], [4.073, 5.195, -9.384], [2.843, 9.964, -9.381], [2.586, 2.539, -9.345], [3.89, 1.818, -9.339], [1.346, 4.39, -8.26], [2.263, 7.116, -8.214], [0.174, 0.031, -8.198], [0.018, 3.559, -8.204], [3.542, 8.024, -8.185], [1.023, 8.023, -8.158], [3.93, 0.923, -8.145], [1.431, 0.905, -8.136], [2.569, 3.497, -8.14], [4.798, 7.114, -8.145], [3.831, 4.454, -8.126], [2.678, 0.01, -8.111], [1.225, 5.321, -6.976], [2.429, 6.217, -6.956], [-0.003, 9.808, -6.933], [3.728, 8.904, -6.926], [1.198, 8.924, -6.929], [4.95, 6.212, -6.931], [0.07, 2.673, -6.93], [3.724, 5.338, -6.914], [1.343, 1.793, -6.903], [2.532, 9.789, -6.901], [3.86, 1.787, -6.893], [2.586, 2.67, -6.88], [3.755, 7.996, -5.677], [1.254, 4.446, -5.678], [2.482, 7.121, -5.683], [1.234, 8.013, -5.672], [5.011, 7.112, -5.667], [0.011, 0.006, -5.655], [0.016, 3.566, -5.666], [1.285, 0.889, -5.651], [2.527, 0.001, -5.648], [3.768, 4.458, -5.646], [2.534, 3.562, -5.639], [3.803, 0.89, -5.643], [1.255, 5.347, -4.415], [5.036, 9.783, -4.403], [3.767, 8.896, -4.416], [2.508, 6.233, -4.413], [1.255, 8.899, -4.402], [5.028, 6.232, -4.404], [3.772, 5.349, -4.396], [0.008, 2.674, -4.405], [2.517, 9.791, -4.402], [1.264, 1.782, -4.4], [3.79, 1.784, -4.391], [2.525, 2.666, -4.389], [0.0, 7.121, -3.147], [3.777, 4.451, -3.147], [0.0, 0.0, -3.147], [3.777, 8.011, -3.147], [0.0, 3.561, -3.147], [3.777, 0.89, -3.147], [2.518, 7.121, -3.147], [1.259, 4.451, -3.147], [2.518, 0.0, -3.147], [1.259, 8.011, -3.147], [2.518, 3.561, -3.147], [1.259, 0.89, -3.147], [1.259, 8.902, -1.888], [0.0, 6.231, -1.888], [1.259, 1.78, -1.888], [0.0, 9.792, -1.888], [1.259, 5.341, -1.888], [0.0, 2.67, -1.888], [3.777, 8.902, -1.888], [2.518, 6.231, -1.888], [3.777, 1.78, -1.888], [2.518, 9.792, -1.888], [3.777, 5.341, -1.888], [2.518, 2.67, -1.888], [2.518, 0.0, -0.629], [1.259, 8.011, -0.629], [2.518, 3.561, -0.629], [1.259, 0.89, -0.629], [2.518, 7.121, -0.629], [1.259, 4.451, -0.629], [0.0, 0.0, -0.629], [3.777, 8.011, -0.629], [0.0, 3.561, -0.629], [3.777, 0.89, -0.629], [0.0, 7.121, -0.629], [3.777, 4.451, -0.629], [3.777, 1.78, 0.629], [2.518, 9.792, 0.629], [3.777, 5.341, 0.629], [2.518, 2.67, 0.629], [3.777, 8.902, 0.629], [2.518, 6.231, 0.629], [1.259, 1.78, 0.629], [0.0, 9.792, 0.629], [1.259, 5.341, 0.629], [0.0, 2.67, 0.629], [1.259, 8.902, 0.629], [0.0, 6.231, 0.629], [0.0, 3.561, 1.888], [3.777, 0.89, 1.888], [0.0, 7.121, 1.888], [3.777, 4.451, 1.888], [0.0, 0.0, 1.888], [3.777, 8.011, 1.888], [2.518, 3.561, 1.888], [1.259, 0.89, 1.888], [2.518, 7.121, 1.888], [1.259, 4.451, 1.888], [2.518, 0.0, 1.888], [1.259, 8.011, 1.888], [1.259, 5.341, 3.147], [0.0, 2.67, 3.147], [1.259, 8.902, 3.147], [0.0, 6.231, 3.147], [1.259, 1.78, 3.147], [0.0, 9.792, 3.147], [3.777, 5.341, 3.147], [2.518, 2.67, 3.147], [3.777, 8.902, 3.147], [2.518, 6.231, 3.147], [3.777, 1.78, 3.147], [2.518, 9.792, 3.147], [2.521, 3.564, 4.402], [2.52, 7.124, 4.403], [3.78, 4.452, 4.4], [0.006, 7.126, 4.398], [1.262, 4.448, 4.401], [5.035, 3.562, 4.4], [3.778, 8.01, 4.399], [2.517, 0.008, 4.403], [5.033, -0.0, 4.406], [1.254, 0.889, 4.405], [3.777, 0.892, 4.41], [1.262, 8.012, 4.405], [1.269, 5.344, 5.649], [0.012, 6.235, 5.651], [3.79, 5.341, 5.652], [2.533, 6.23, 5.656], [2.515, 2.668, 5.661], [5.035, 9.796, 5.664], [5.033, 2.665, 5.661], [1.252, 1.779, 5.666], [3.779, 8.912, 5.653], [2.512, 9.799, 5.667], [3.766, 1.78, 5.671], [1.265, 8.909, 5.666], [1.281, 4.45, 6.901], [3.795, 4.448, 6.904], [0.033, 7.127, 6.906], [3.793, 8.018, 6.9], [2.55, 7.13, 6.906], [2.515, 3.56, 6.918], [5.032, 3.561, 6.913], [1.273, 8.016, 6.926], [5.019, 0.001, 6.926], [3.748, 0.885, 6.932], [1.23, 0.894, 6.931], [2.488, 10.686, 6.94], [3.852, 5.341, 8.143], [0.087, 6.222, 8.141], [1.334, 5.347, 8.146], [2.61, 6.224, 8.151], [3.793, 8.898, 8.169], [4.984, 9.785, 8.175], [3.693, 1.788, 8.192], [2.487, 2.686, 8.198], [4.991, 2.676, 8.191], [1.266, 8.89, 8.208], [1.177, 1.796, 8.194], [2.467, 9.782, 8.213], [1.306, 4.474, 9.386], [3.96, 8.017, 9.386], [2.711, 7.119, 9.385], [4.807, 10.68, 9.394], [0.15, 7.066, 9.41], [3.839, 4.502, 9.415], [0.085, 3.575, 9.419], [1.011, 0.897, 9.428], [3.528, 0.905, 9.438], [2.599, 3.605, 9.447], [1.424, 7.946, 9.452], [2.26, 10.67, 9.481], [3.849, 5.429, 10.604], [0.131, 6.131, 10.622], [1.118, 5.172, 10.632], [4.59, 9.988, 10.665], [2.935, 6.477, 10.666], [4.148, 8.754, 10.676], [0.698, 1.571, 10.685], [0.474, 2.884, 10.695], [1.69, 8.624, 10.725], [2.804, 2.86, 10.735], [3.336, 1.66, 10.729], [1.91, 9.911, 10.774], [1.556, 3.946, 12.213], [2.982, 7.827, 12.232], [4.662, 0.72, 12.251], [2.151, 10.338, 13.05], [0.434, 6.71, 13.134], [3.948, 3.298, 13.242], [4.591, 9.268, 13.992], [2.905, 5.733, 14.011], [1.3, 2.118, 14.046], [0.401, 4.736, 14.902], [1.975, 8.227, 14.906], [3.7, 1.09, 14.917], [4.485, 7.164, 15.824], [1.16, 0.029, 15.8], [2.839, 3.632, 15.845], [1.936, 6.12, 16.725], [3.633, 9.67, 16.698], [0.279, 2.587, 16.683], [1.105, 8.608, 17.554], [2.792, 1.496, 17.539], [4.446, 5.043, 17.587], [3.609, 7.536, 18.458], [0.267, 0.45, 18.438], [1.911, 3.967, 18.488], [1.028, 6.484, 19.348], [2.726, 10.086, 19.311], [4.373, 2.93, 19.352], [0.206, 8.998, 20.182], [1.841, 1.876, 20.273], [3.525, 5.415, 20.254], [2.725, 7.936, 21.056], [4.362, 0.794, 21.099], [0.992, 4.346, 21.135], [0.162, 6.887, 21.967], [1.802, 10.426, 21.948], [3.475, 3.299, 22.034]]}, "structure_relaxed_in_r2scan": {"lattice_angstrom": [[5.035, 0.0, 0.0], [0.0, 10.682, 0.0], [1.248, -1.072, 36.49]], "species": ["Ta", "Ta", "Ta", "Pd", "Pd", "Pd", "Pd", "Pd", "Pd", "Ta", "Ta", "Ta", "N", "N", "N", "N", "N", "N", "N", "N", "N", "N", "N", "N", "C", "C", "C", "C", "C", "C", "C", "C", "C", "C", "C", "C", "C", "C", "C", "C", "C", "C", "C", "C", "C", "C", "C", "C", "C", "C", "C", "C", "C", "C", "C", "C", "C", "C", "C", "C", "C", "C", "C", "C", "C", "C", "C", "C", "C", "C", "C", "C", "C", "C", "C", "C", "C", "C", "C", "C", "C", "C", "C", "C", "C", "C", "C", "C", "C", "C", "C", "C", "C", "C", "C", "C", "C", "C", "C", "C", "C", "C", "C", "C", "C", "C", "C", "C", "C", "C", "C", "C", "C", "C", "C", "C", "C", "C", "C", "C", "C", "C", "C", "C", "C", "C", "C", "C", "C", "C", "C", "C", "C", "C", "C", "C", "C", "C", "C", "C", "C", "C", "C", "C", "C", "C", "C", "C", "C", "C", "C", "C", "C", "C", "C", "C", "C", "C", "C", "C", "C", "C", "C", "C", "C", "C", "C", "C", "C", "C", "C", "C", "C", "C", "C", "C", "C", "C", "C", "C", "C", "C", "C", "C", "C", "C", "C", "C", "C", "C", "C", "C", "C", "C", "C", "C", "C", "C", "C", "C", "C", "C", "C", "C", "N", "N", "N", "N", "N", "N", "N", "N", "N", "N", "N", "N", "Ta", "Ta", "Ta", "Pd", "Pd", "Pd", "Pd", "Pd", "Pd", "Ta", "Ta", "Ta", "Pd", "Pd", "Pd", "Pd", "Pd", "Pd", "Ta", "Ta", "Ta", "Pd", "Pd", "Pd", "Pd", "Pd", "Pd", "Ta", "Ta", "Ta", "Pd", "Pd", "Pd", "Pd", "Pd", "Pd"], "cartesian_positions_angstrom": [[1.436, 6.857, -13.663], [3.048, 10.4, -13.683], [4.707, 3.304, -13.599], [0.536, 9.329, -12.784], [2.066, 2.189, -12.681], [3.899, 5.862, -12.7], [4.463, 1.137, -11.921], [3.065, 8.408, -11.879], [1.246, 4.707, -11.818], [1.768, 0.152, -11.014], [0.67, 7.256, -11.009], [3.722, 3.804, -11.021], [1.736, 5.12, -9.536], [1.936, 6.436, -9.484], [0.521, 10.011, -9.464], [4.816, 2.872, -9.438], [1.638, 1.56, -9.445], [0.728, 8.683, -9.446], [3.327, 8.788, -9.429], [4.535, 6.39, -9.416], [4.095, 5.161, -9.415], [2.881, 9.979, -9.369], [2.618, 2.552, -9.351], [3.903, 1.826, -9.315], [1.36, 4.404, -8.252], [2.257, 7.122, -8.207], [0.193, 0.039, -8.208], [0.038, 3.561, -8.191], [3.536, 8.034, -8.175], [1.008, 8.015, -8.165], [3.941, 0.933, -8.144], [1.451, 0.907, -8.153], [2.585, 3.496, -8.146], [4.773, 7.106, -8.155], [3.845, 4.447, -8.146], [2.692, 0.014, -8.11], [1.221, 5.32, -6.967], [2.423, 6.224, -6.953], [0.003, 9.809, -6.946], [3.724, 8.908, -6.922], [1.2, 8.917, -6.931], [4.942, 6.212, -6.932], [0.072, 2.677, -6.916], [3.716, 5.337, -6.923], [1.339, 1.794, -6.911], [2.531, 9.797, -6.899], [3.868, 1.787, -6.887], [2.586, 2.663, -6.886], [3.75, 8.005, -5.672], [1.256, 4.447, -5.677], [2.48, 7.115, -5.68], [1.229, 8.006, -5.68], [5.002, 7.111, -5.67], [0.009, 0.008, -5.67], [0.014, 3.569, -5.661], [1.282, 0.893, -5.66], [2.528, 0.005, -5.648], [3.764, 4.454, -5.658], [2.533, 3.559, -5.648], [3.804, 0.896, -5.646], [1.248, 5.342, -4.414], [5.039, 9.791, -4.413], [3.773, 8.899, -4.408], [2.501, 6.229, -4.41], [1.251, 8.894, -4.414], [5.022, 6.23, -4.408], [3.767, 5.343, -4.405], [0.007, 2.671, -4.403], [2.515, 9.788, -4.403], [1.265, 1.778, -4.402], [3.784, 1.782, -4.395], [2.521, 2.669, -4.396], [0.0, 7.121, -3.147], [3.777, 4.451, -3.147], [0.0, 0.0, -3.147], [3.777, 8.011, -3.147], [0.0, 3.561, -3.147], [3.777, 0.89, -3.147], [2.518, 7.121, -3.147], [1.259, 4.451, -3.147], [2.518, 0.0, -3.147], [1.259, 8.011, -3.147], [2.518, 3.561, -3.147], [1.259, 0.89, -3.147], [1.259, 8.902, -1.888], [0.0, 6.231, -1.888], [1.259, 1.78, -1.888], [0.0, 9.792, -1.888], [1.259, 5.341, -1.888], [0.0, 2.67, -1.888], [3.777, 8.902, -1.888], [2.518, 6.231, -1.888], [3.777, 1.78, -1.888], [2.518, 9.792, -1.888], [3.777, 5.341, -1.888], [2.518, 2.67, -1.888], [2.518, 0.0, -0.629], [1.259, 8.011, -0.629], [2.518, 3.561, -0.629], [1.259, 0.89, -0.629], [2.518, 7.121, -0.629], [1.259, 4.451, -0.629], [0.0, 0.0, -0.629], [3.777, 8.011, -0.629], [0.0, 3.561, -0.629], [3.777, 0.89, -0.629], [0.0, 7.121, -0.629], [3.777, 4.451, -0.629], [3.777, 1.78, 0.629], [2.518, 9.792, 0.629], [3.777, 5.341, 0.629], [2.518, 2.67, 0.629], [3.777, 8.902, 0.629], [2.518, 6.231, 0.629], [1.259, 1.78, 0.629], [0.0, 9.792, 0.629], [1.259, 5.341, 0.629], [0.0, 2.67, 0.629], [1.259, 8.902, 0.629], [0.0, 6.231, 0.629], [0.0, 3.561, 1.888], [3.777, 0.89, 1.888], [0.0, 7.121, 1.888], [3.777, 4.451, 1.888], [0.0, 0.0, 1.888], [3.777, 8.011, 1.888], [2.518, 3.561, 1.888], [1.259, 0.89, 1.888], [2.518, 7.121, 1.888], [1.259, 4.451, 1.888], [2.518, 0.0, 1.888], [1.259, 8.011, 1.888], [1.259, 5.341, 3.147], [0.0, 2.67, 3.147], [1.259, 8.902, 3.147], [0.0, 6.231, 3.147], [1.259, 1.78, 3.147], [0.0, 9.792, 3.147], [3.777, 5.341, 3.147], [2.518, 2.67, 3.147], [3.777, 8.902, 3.147], [2.518, 6.231, 3.147], [3.777, 1.78, 3.147], [2.518, 9.792, 3.147], [2.517, 3.555, 4.409], [2.524, 7.121, 4.403], [3.779, 4.444, 4.397], [0.009, 7.121, 4.404], [1.261, 4.448, 4.403], [5.036, 3.555, 4.407], [3.782, 8.01, 4.401], [2.511, -0.002, 4.412], [5.032, -0.002, 4.41], [1.253, 0.889, 4.409], [3.77, 0.885, 4.406], [1.266, 8.012, 4.404], [1.271, 5.339, 5.656], [0.01, 6.225, 5.652], [3.784, 5.334, 5.648], [2.532, 6.231, 5.657], [2.512, 2.661, 5.67], [5.03, 9.794, 5.671], [5.029, 2.663, 5.67], [1.248, 1.775, 5.673], [3.78, 8.898, 5.664], [2.511, 9.786, 5.673], [3.765, 1.77, 5.669], [1.258, 8.9, 5.67], [1.277, 4.454, 6.915], [3.794, 4.447, 6.904], [0.033, 7.123, 6.901], [3.793, 8.012, 6.918], [2.55, 7.12, 6.915], [2.512, 3.565, 6.918], [5.031, 3.56, 6.919], [1.276, 8.01, 6.929], [5.013, 0.007, 6.932], [3.738, 0.888, 6.94], [1.231, 0.896, 6.944], [2.487, 10.677, 6.943], [3.856, 5.34, 8.14], [0.088, 6.224, 8.139], [1.338, 5.35, 8.159], [2.619, 6.225, 8.164], [3.8, 8.9, 8.179], [4.989, 9.791, 8.181], [3.68, 1.79, 8.197], [2.482, 2.694, 8.199], [4.982, 2.672, 8.192], [1.265, 8.882, 8.209], [1.176, 1.798, 8.208], [2.466, 9.775, 8.215], [1.302, 4.461, 9.395], [3.972, 8.014, 9.401], [2.718, 7.122, 9.406], [4.796, 10.682, 9.412], [0.168, 7.06, 9.407], [3.84, 4.514, 9.416], [0.075, 3.57, 9.421], [1.011, 0.89, 9.44], [3.52, 0.91, 9.456], [2.603, 3.601, 9.461], [1.434, 7.95, 9.456], [2.264, 10.656, 9.487], [3.87, 5.43, 10.605], [0.129, 6.137, 10.613], [1.11, 5.162, 10.635], [4.593, 9.99, 10.68], [2.947, 6.474, 10.684], [4.186, 8.736, 10.676], [0.714, 1.579, 10.688], [0.426, 2.881, 10.683], [1.693, 8.626, 10.723], [2.838, 2.888, 10.748], [3.319, 1.634, 10.738], [1.92, 9.923, 10.767], [1.448, 3.893, 12.218], [2.95, 7.828, 12.242], [4.66, 0.723, 12.267], [2.126, 10.328, 13.084], [0.401, 6.678, 13.09], [3.88, 3.248, 13.218], [4.551, 9.241, 13.958], [2.849, 5.709, 13.948], [1.239, 2.101, 14.078], [0.358, 4.685, 14.89], [1.958, 8.188, 14.909], [3.694, 1.064, 14.922], [4.474, 7.108, 15.764], [1.144, -0.014, 15.781], [2.832, 3.599, 15.803], [1.923, 6.074, 16.68], [3.625, 9.638, 16.667], [0.267, 2.562, 16.688], [1.083, 8.574, 17.522], [2.776, 1.47, 17.528], [4.428, 5.012, 17.576], [3.591, 7.497, 18.425], [0.254, 0.411, 18.422], [1.916, 3.934, 18.454], [1.019, 6.46, 19.314], [2.713, 10.056, 19.296], [4.368, 2.908, 19.337], [0.201, 8.974, 20.148], [1.837, 1.834, 20.25], [3.525, 5.393, 20.238], [2.701, 7.905, 21.037], [4.342, 0.767, 21.085], [0.999, 4.324, 21.091], [0.137, 6.866, 21.93], [1.781, 10.391, 21.948], [3.486, 3.281, 22.023]]}}], "notes_on_the_results": {"notes": ["the search could add or remove atoms at the chemical potentials given, as if from a reservoir, and the interface energy includes what that gained; had the two crystals been their only source, with pure elements left over, the same cells would give 5.91 J/m², or less if those elements reacted in turn"]}, "run_times": ["structure search with the learned potential PET-MAD, 3 runs (220 to 252 atoms): 944 to 1,974 s each on 16 vCPUs (AMD EPYC, Intel Xeon).", "r²SCAN relaxation in our DFT code, 3 runs (220 to 252 atoms): 615 to 1,607 s each on 16 vCPUs (AMD EPYC, Intel Xeon).", "r²SCAN single point in our DFT code, 3 runs (220 to 252 atoms): 881 to 2,527 s each on 16 vCPUs (AMD EPYC)."]}